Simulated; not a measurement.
{"formula": "Ni2P", "space_group": "P-62m", "property": "relaxed structure and ground state", "method": {"name": "r²SCAN+D4", "program": "dft", "in_general": "The crystal is relaxed with density functional theory in a plane-wave PAW code, using r²SCAN+D4, with spin. That is r²SCAN, a meta-GGA functional, with the D4 correction for dispersion forces. DFT starts from a learned potential's guess (PET-MAD or PET-OMat) where that lies near the starting structure, and from the starting structure too where the guess goes far. A few collinear magnetic orders are tried wherever a moment survives, and the relaxation keeps the starting symmetry unless such an order lowers it. All this is at 0 K, for perfectly ordered crystals, without zero-point energy, spin–orbit coupling or a Hubbard U. D4 adds an attraction between pairs of atoms, whose strength goes by their elements, their numbers of neighbours and their estimated charges, and a term for triples. For many elements the pairs' strength can change abruptly with the number of neighbours, which put steps of up to 40 meV per atom in the energies of their measured crystals as we scaled the cells. Such steps turned up with Be, Na, Mg, K, Ca, Cr, Mn, Fe, Co, Ni, Rb, Sr, Tc, Ru, Pd, In, Sn, Cs, Ba, Eu, Re, Os, Tl and Pb, though seldom with some of them. Smaller ones, of up to about 7 meV per atom, also turned up with some of the other elements, most often Mo and W."}, "notes": ["The dispersion term of r²SCAN+D4 can change abruptly with an atom's number of neighbours. As we scaled measured crystals' cells, this put steps of up to 12 meV per atom in the energies of some with Ni. We didn't check this crystal or its elements' references for such a step. One could make its cell and energy wrong."], "values": {"volume_Å3_per_atom": 10.78, "density_g_per_cm3": 7.62, "formation_energy_eV_per_atom": -0.519, "band_gap_eV": 0.0, "magnetic_order": "none"}, "structure": {"cell": {"a": 5.793, "c": 3.338}, "sites": [["Ni", "3f", 0.4014, 0, 0], ["Ni", "3g", 0.7413, 0, 0.5], ["P", "1a", 0, 0, 0], ["P", "2d", "1/3", "2/3", 0.5]], "relaxed_in": "r²SCAN+D4", "starting_structure": "a measured one from the Crystallography Open Database", "before_relaxation": {"space_group": "P-62m", "cell": {"a": 5.859, "c": 3.382}, "sites": [["Ni", "3f", 0.4043, 0, 0], ["Ni", "3g", 0.7425, 0, 0.5], ["P", "1a", 0, 0, 0], ["P", "2d", "1/3", "2/3", 0.5]]}}, "measured": ["Measured at an unlisted temperature: a = 5.859 Å and c = 3.382 Å (Arkiv foer Kemi 23, 335, 1965; COD 1537576). The relaxed volume is 3.5% smaller. In the measured cell, the relaxed fractional coordinates put every atom within 0.02 Å of its measured place."], "notes_on_the_results": {"notes": ["Relaxed Ni₂P: space group P-62m, 9 atoms in the primitive cell, 10.78 Å³ per atom, 7.62 g/cm³", "Neighbours: Ni1 has 5 P (1 at 2.33 and 4 at 2.43 Å) and 6 Ni (2 at 2.58 and 4 at 2.64 Å). Ni2 has 4 P (2 at 2.18 and 2 at 2.24 Å) and 8 Ni (2 at 2.58, 2 at 2.60 and 4 at 2.64 Å) [NiP₄ tetrahedron, angles 96 to 115°]. P1 has 9 Ni (6 at 2.24 and 3 at 2.33 Å) [PNi₉ tricapped trigonal prism]. P2 has 9 Ni (3 at 2.18 and 6 at 2.43 Å) [PNi₉ tricapped trigonal prism].", "Formation energy: −0.519 eV per atom, from ferromagnetic fcc Ni (space group Fm-3m) and black P (space group Cmce; measured enthalpies usually start from red P or else from white P, which lies higher).", "Magnetism: no moments. No lower state came from starting with parallel or opposed spins.", "Band gap (r²SCAN+D4): none, so it is a metal. The density of states at the Fermi level, averaged over about 0.1 eV, is 0.63 per eV per atom."]}, "run_times": {"this_calculation": ["r²SCAN+D4 single point, 10 runs (9 atoms): from 7 s (396 k-points, light settings) to 20 s (396 k-points, spin-polarised, light settings) on 4 vCPUs (AMD EPYC), summing to 2.1 min.", "r²SCAN+D4 single point, 2 runs (18 atoms, spin-polarised, light settings): 8 s (6×6×6 k-mesh) and 13 s (198 k-points) on 16 vCPUs (AMD EPYC).", "r²SCAN+D4 relaxation (9 atoms, 539 k-points, 8 steps): 17 s on 4 vCPUs (AMD EPYC).", "r²SCAN+D4 single point with band energies (9 atoms, 588 k-points, bands at 209 k-points): 18 s on 4 vCPUs (AMD EPYC).", "Together these used 16 vCPU-minutes."]}}